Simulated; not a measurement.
{"title": "On bare monoclinic ZrO₂(-111), COF₂ hands one F to one Zr atom, while the rest of it bonds to an O atom", "sort": "barrier of a ligand's transfer to an oxide", "process": "A model of a step in thermal atomic layer etching. Materials and reagents are varied systematically, so this pair needn't be a known or workable etch.", "equation": "O* + COF₂ → O–COF* + F*", "notation": "A star marks what is bound to the surface. Each gas is the one written molecule, though some would condense or form dimers, as those of Al and Ga do strongly.", "surface": "bare monoclinic ZrO₂(-111). The reacting atom is one of the top Zr atoms, chosen for its low coordination. It starts with 6 O as neighbours. Only paths that hand the ligand to that atom were searched.", "series": [{"series": "On oxides, COF₂ hands one F to a metal atom, while the rest of it bonds to an O atom", "what_changes": "the surface", "here": "bare monoclinic ZrO₂(-111)"}, {"series": "On bare monoclinic ZrO₂(-111), a reagent hands one F to one Zr atom, while the rest of it bonds to an O atom", "what_changes": "the reagent", "here": "COF₂"}], "method": {"slab": "The slab was cut from the bulk crystal, with 3 trilayers, of which the lowest is held. Its back is bare and relaxed. For this record DFT relaxed all but the 36 held atoms of the slab's 108 (Zr₃₆O₇₂), in a periodic cell of 11.97 by 12.18 Å at 114° (1.33 nm²) that is 25 Å high.", "dft": "Plane-wave PAW DFT, with a cutoff of 570 eV (around which the plane waves fade out), the Γ point alone, Gaussian smearing of 0.02 eV and a dipole correction. Each gas is one molecule in a box, at the same cutoff. Structures were converged on r²SCAN+rVV10's own forces, to 0.03 eV/Å unless a doubt says otherwise, by our optimiser, in which a learned potential only chooses the next point. Each energy is then a single point with a search for lower electronic states, magnetic ones included. The values in HSE06-D3(BJ), rev-vdW-DF2, RPBE and ωB97M-V are such single points on r²SCAN+rVV10's structures, and not those methods' own minima or saddles. RPBE has no dispersion term, so can put a state that dispersion binds, as it does a large adsorbed molecule, far too high.", "search": "Paths were searched with the potential PET-MAD (PET-MAD-S 1.6, learned from r²SCAN without spin), with D3(BJ) added. From 16 choices of reacting atoms it relaxed 223 poses with the bonds half made, tried to climb from 33 of them to saddles, and drove the bonds from 20 other starts, and found 20 paths, repeats included. The choices were of these sorts: C goes to a bridging O of the same Zr atom; C goes to a bridging O that isn't bonded to that Zr atom. 3 of the lowest paths were then tried in the DFT run that gave the path that was first chosen. Each saddle has a negative curvature in DFT, and was followed down on both sides. A lower path, or another reaction altogether, may exist. The chosen path began with the reagent's centre already on the anion, so DFT also sought the way there, by drawing that bond apart.", "zero_point_terms": "They are harmonic, from the vibrations of 12 atoms at and around the reacting bonds, with all the others held.", "warnings": "The optimiser's points go through the program's interface for dynamics, which can warn of a trajectory's energy whenever the search jumps to an unrelated structure. A real change of electronic state at a given structure shows against its single point, and is then listed as a doubt."}, "known_errors": ["This sort of step hasn't been checked against measurements on surfaces.", "A search with twice the effort and another seed led DFT to a highest saddle or a product over 0.1 eV lower in 8 of 28 repeated cases (by up to 1.19 eV), and to another sort of outcome in 3. On bare oxides alone, it found a lower one in 4 of 7. A finer k-mesh changed 14 cases' energies by 0.003 eV on average (0.4% of their mean size), and by at most 0.01.", "Molecules and crystals passed our check of the changes between like cases, against measured or tabulated enthalpies, which include the vibrations that these energies lack. r²SCAN+rVV10's mean errors, with their shares of the enthalpies' mean size, were 0.17 eV (5%) for 19 sublimations of halides, 0.10 eV (9%) for 13 gaseous dimers and adducts, 0.31 eV (33%) for 9 gas reactions that each exchange two to four F for Cl (half of it from InF₃ alone) and 0.33 eV (35%) for 4 reactions that form gaseous acetylacetonates. In the first two groups its values mostly lie above the enthalpies. On r²SCAN+rVV10's structures the four shares were 4, 8, 50 and 52% in HSE06-D3(BJ); 11, 10, 39 and 46% in rev-vdW-DF2; 43, 42, 41 and 53% in RPBE; 4, 5, 35 and 24% in ωB97M-V.", "Energies are electronic ones, extrapolated to no smearing, with no zero-point, thermal or entropy terms and no spin–orbit coupling. They hold for this slab and coverage, and the slab's size wasn't varied for this case.", "Products in which the halogen has also taken the site of one of the surface's O weren't sought, so the series leave out the few that turned up. "], "doubts": ["Some of these results are doubtful; see the notes after them."], "reacting_bonds": {"site_and_mechanism": "C goes to a bridging O of the same Zr atom", "bonds_to_form": ["F112–Zr99", "C109–O106"], "bonds_to_break": ["C109–F112"], "bonds_free_to_break_or_stay": ["O106–Zr99"]}, "outcome": "One saddle was found on the path. ", "values": [{"quantity": "barrier, for a later part of the step", "definition": "The energy of the saddle less that of the path's start.", "eV": {"r²SCAN+rVV10": 0.01, "HSE06-D3(BJ)": 0.02, "rev-vdW-DF2": 0.01, "RPBE": 0.02, "ωB97M-V": 0.01}, "agreement": "The slab's 4 methods with dispersion span 0.01 eV.", "zero_point_term_to_add_eV": {"r²SCAN+rVV10": 0.0}}, {"quantity": "saddle's energy from the gas, for a later part of the step", "definition": "The energy of the saddle less that of the reactants apart. It's negative where the saddle lies below the gas's level.", "eV": {"r²SCAN+rVV10": -1.79, "HSE06-D3(BJ)": -1.83, "rev-vdW-DF2": -1.48, "RPBE": -0.71, "ωB97M-V": -1.84}, "agreement": "The slab's 4 methods with dispersion agree on the sign, and span 0.36 eV, or 20% of r²SCAN+rVV10's value. RPBE, without dispersion, has the same sign as r²SCAN+rVV10.", "zero_point_term_to_add_eV": {"r²SCAN+rVV10": 0.06}}, {"quantity": "reverse barrier, for a part of the step", "definition": "The energy of the saddle less that of the path's end.", "eV": {"r²SCAN+rVV10": 1.31, "HSE06-D3(BJ)": 1.19, "rev-vdW-DF2": 1.29, "RPBE": 1.29, "ωB97M-V": 1.29}, "agreement": "The slab's 4 methods with dispersion span 0.12 eV, or 9% of r²SCAN+rVV10's value.", "zero_point_term_to_add_eV": {"r²SCAN+rVV10": 0.0}}, {"quantity": "adsorption energy", "definition": "The energy of the path's start less that of the reactants apart. It's negative where the gas binds. That state is a chemically bound adduct, with C109–O106 formed. Only places near the reacting sites were searched.", "eV": {"r²SCAN+rVV10": -1.8, "HSE06-D3(BJ)": -1.85, "rev-vdW-DF2": -1.49, "RPBE": -0.73, "ωB97M-V": -1.85}, "agreement": "The slab's 4 methods with dispersion agree on the sign, and span 0.36 eV, or 20% of r²SCAN+rVV10's value. RPBE, without dispersion, has the same sign as r²SCAN+rVV10.", "zero_point_term_to_add_eV": {"r²SCAN+rVV10": 0.06}}, {"quantity": "reaction energy", "definition": "The energy of the path's end less that of the reactants apart. It's negative where the step releases energy. The product is the minimum in which this path ends, and may not be the lowest.", "eV": {"r²SCAN+rVV10": -3.1, "HSE06-D3(BJ)": -3.03, "rev-vdW-DF2": -2.77, "RPBE": -1.99, "ωB97M-V": -3.13}, "agreement": "The slab's 4 methods with dispersion agree on the sign, and span 0.36 eV, or 12% of r²SCAN+rVV10's value. RPBE, without dispersion, has the same sign as r²SCAN+rVV10.", "zero_point_term_to_add_eV": {"r²SCAN+rVV10": 0.05}}], "rate_constants": {"about": "log₁₀ of rates in s⁻¹ over one saddle at one site, by harmonic transition-state theory. Each takes its method's energies, and r²SCAN+rVV10's quantum vibrations of the atoms that the zero-point terms cover, with those under 50 cm⁻¹ raised to that. The spread is that of the methods with dispersion. It isn't the whole error, since tunnelling, other paths, anharmonic motion and the other atoms' entropy are left out. None is given where a barrier is too low for the theory, or from a molecule that the method binds by under 3kT. They haven't been checked against measurements, and aren't rates of growth or etching.", "tables": [{"of": "Backwards from the path's end over the saddle. That saddle is only a later part's, and an earlier one may lie higher.", "rates": [{"celsius": 150, "log10_per_second": {"r²SCAN+rVV10": -4.1, "HSE06-D3(BJ)": -2.7, "rev-vdW-DF2": -3.9, "RPBE": -3.8, "ωB97M-V": -3.9}, "spread_in_decades": 1.4}, {"celsius": 250, "log10_per_second": {"r²SCAN+rVV10": -1.2, "HSE06-D3(BJ)": -0.1, "rev-vdW-DF2": -1.0, "RPBE": -1.0, "ωB97M-V": -1.0}, "spread_in_decades": 1.1}, {"celsius": 350, "log10_per_second": {"r²SCAN+rVV10": 0.8, "HSE06-D3(BJ)": 1.7, "rev-vdW-DF2": 0.9, "RPBE": 1.0, "ωB97M-V": 1.0}, "spread_in_decades": 0.9}]}]}, "notes": ["The ligand lands beside the reacting atom, on Zr88, and not Zr99.", "A separate search over sites and conformers found no product of this equation alone that lies more than 0.05 eV below this path's.", "In the potential, 4 of the 20 paths that were found reached the product with no saddle."], "states": {"about": "All of these are r²SCAN+rVV10's, unless a key names another method. An atom's number is its place in the cell, and a bonded neighbour is any atom within about 1.3 times the sum of the covalent radii, which at a saddle can be a mere contact. Energies count from the surface before the step, with any arriving gas far away. An imaginary wavenumber is from DFT's curvature along a direction that the optimiser's model gave, so its size is a lower limit. Stiff vibrations are the harmonic ones above 1300 cm⁻¹, of the atoms around the reacting bonds alone. A slab's gap and edges are those of the whole thin slab at its k-points, surface states and underside included, so they aren't the material's own. Where a molecule has no bound empty level, its LUMO is a state of its box. The dipole is the whole cell's, and is positive where its positive end is on top.", "in_order": [{"state": "the surface before the step", "is": "a minimum", "lengths_Å": {"O106–Zr99": 1.98}, "bonded_neighbours_Å": {"Zr99": "O106 1.98, O75 2.00, O96 2.13, O78 2.26, O105 2.27, O102 2.28", "O106": "Zr82 1.98, Zr99 1.98"}, "bader_charges_e": {"Zr99": 2.65, "O106": -1.21}, "gap_eV": {"r²SCAN+rVV10": 4.17, "HSE06-D3(BJ)": 5.26}, "band_edges_from_the_vacuum_eV": {"r²SCAN+rVV10": {"highest_filled": -6.88, "lowest_empty": -2.71}, "HSE06-D3(BJ)": {"highest_filled": -7.57, "lowest_empty": -2.31}}, "dipole_e_Å": 0.0}, {"state": "the arriving gas", "is": "a molecule of COF₂", "lengths_Å": {"C109–F112": 1.32}, "stiff_vibrations_per_cm": [1958], "bonded_neighbours_Å": {"C109": "O110 1.17, F112 1.32, F111 1.32", "F112": "C109 1.32"}, "bader_charges_e": {"C109": 2.49, "F112": -0.65}, "homo_lumo_gap_eV": {"r²SCAN+rVV10": 7.52, "HSE06-D3(BJ)": 9.08}}, {"state": "the adsorbed complex", "is": "a minimum off the path, the lowest that was found with the gas whole (but for the path's own adduct), which may lie at another site", "energy_eV": -0.77, "lengths_Å": {"C109–F112": 1.31, "O110–Zr90": 2.57, "F112–Zr92": 2.88}, "other_bonds_since_the_reactants": "Zr90–O110 formed"}, {"state": "the path's start", "is": "a minimum", "energy_eV": -1.8, "lengths_Å": {"F112–Zr99": 3.7, "C109–O106": 1.37, "C109–F112": 1.37, "O106–Zr99": 2.26}, "bonded_neighbours_Å": {"Zr99": "O110 2.07, O96 2.11, O75 2.12, O78 2.19, O105 2.20, O106 2.26, O102 2.31, C109 2.64", "O106": "C109 1.37, Zr82 2.09, Zr99 2.26", "C109": "O110 1.32, O106 1.37, F112 1.37, F111 1.38, Zr99 2.64", "F112": "C109 1.37"}, "bader_charges_e": {"Zr99": 2.69, "O106": -1.28, "C109": 2.41, "F112": -0.67, "sum over the atoms from the gas": -0.15}, "gap_eV": {"r²SCAN+rVV10": 4.17, "HSE06-D3(BJ)": 5.26}, "dipole_e_Å": -0.57, "other_bonds_since_the_reactants": "Zr99–C109 and Zr99–O110 formed"}, {"state": "the saddle", "is": "a saddle", "energy_eV": -1.79, "lengths_Å": {"F112–Zr99": 3.53, "C109–O106": 1.37, "C109–F112": 1.39, "O106–Zr99": 2.25}, "angles_deg": {"C109–F112–Zr99": 41, "O106–Zr99–F112": 38, "F112–C109–O106": 108, "Zr99–O106–C109": 90}, "imaginary_wavenumber_per_cm": 22, "bonded_neighbours_Å": {"Zr99": "O110 2.08, O96 2.10, O75 2.12, O78 2.19, O105 2.21, O106 2.25, O102 2.30, C109 2.64", "O106": "C109 1.37, Zr82 2.08, Zr99 2.25", "C109": "O110 1.32, O106 1.37, F111 1.36, F112 1.39, Zr99 2.64", "F112": "C109 1.39"}, "bader_charges_e": {"Zr99": 2.69, "O106": -1.28, "C109": 2.41, "F112": -0.67, "sum over the atoms from the gas": -0.15}, "gap_eV": {"r²SCAN+rVV10": 4.17, "HSE06-D3(BJ)": 5.26}, "dipole_e_Å": -0.57, "other_bonds_since_the_reactants": "Zr99–O110 formed"}, {"state": "the path's end", "is": "a minimum", "energy_eV": -3.1, "lengths_Å": {"F112–Zr99": 4.16, "C109–O106": 1.26, "C109–F112": 3.19, "O106–Zr99": 2.45}, "stiff_vibrations_per_cm": [1466, 1676], "bonded_neighbours_Å": {"Zr99": "O96 2.03, O75 2.07, O78 2.08, O105 2.18, O102 2.27, O110 2.27, O106 2.45, C109 2.68", "O106": "C109 1.26, Zr82 2.24, Zr99 2.45", "C109": "O110 1.24, O106 1.26, F111 1.31, Zr99 2.68", "F112": "Zr88 1.95"}, "bader_charges_e": {"Zr99": 2.68, "O106": -1.33, "C109": 2.47, "F112": -0.73, "sum over the atoms from the gas": -0.16}, "gap_eV": {"r²SCAN+rVV10": 4.17, "HSE06-D3(BJ)": 5.26}, "dipole_e_Å": -0.28, "other_bonds_since_the_reactants": "Zr88–F112, Zr99–C109 and Zr99–O110 formed"}]}, "structures": {"about": "Positions in Å of the reacting groups and the atoms that hold them, with the vacuum along +z. The minima and saddles are r²SCAN+rVV10's. The slab is periodic in its plane, so two bonded atoms may be printed a cell apart.", "the path's start": "O75 -0.24 2.69 12.39; O78 -3.07 3.65 12.69; Zr82 1.51 1.75 13.26; Zr88 2.02 5.75 13.38; O96 0.08 5.20 13.80; Zr99 -1.30 3.62 13.97; O102 -2.41 1.60 14.19; O105 -2.37 5.50 14.32; O106 0.55 2.67 14.87; C109 -0.01 2.79 16.12; O110 -1.15 3.45 16.02; F111 -0.18 1.53 16.66; F112 0.88 3.40 16.95", "the saddle": "O75 -0.26 2.66 12.39; O78 -3.07 3.64 12.69; Zr82 1.51 1.75 13.25; Zr88 2.02 5.74 13.39; O96 0.06 5.19 13.73; Zr99 -1.30 3.60 13.97; O102 -2.41 1.61 14.23; O105 -2.37 5.50 14.31; O106 0.55 2.67 14.85; C109 0.19 3.14 16.09; O110 -1.02 3.65 16.03; F111 0.31 2.14 17.01; F112 1.14 4.08 16.47", "the path's end": "O75 -0.25 2.61 12.41; O78 -3.04 3.64 12.65; Zr82 1.58 1.73 13.22; Zr88 2.03 5.74 13.58; O96 0.00 5.14 13.61; Zr99 -1.34 3.63 13.85; O102 -2.39 1.66 14.26; O105 -2.38 5.48 14.32; O106 0.62 2.71 15.00; C109 0.09 3.12 16.06; O110 -1.03 3.65 16.10; F111 0.77 2.96 17.17; F112 1.83 5.74 15.52"}, "notes_on_the_results": {"doubts": ["The bond C109–O106 is already made at the path's start, so the reagent is chemically bound there.", "At the saddle none of the step's own bonds is clearly forming or breaking: each is either well beyond a bond's length or little changed by the unstable mode, in which F112 moves most. So it's either a very loose saddle or that of another motion on the way, such as a group's turning. Values that rest on it are this path's, and a better path may lie lower."]}, "run_times": ["search for a molecule's low forms with the learned potential OrbMol-v2 (4 atoms): 11 s on 8 vCPUs (AMD EPYC).", "search for the step's paths with the learned potential PET-MAD and D3(BJ) (112 atoms): 2,531 s on 16 vCPUs (Intel Xeon).", "r²SCAN+rVV10 relaxation, with the learned potential PET-MAD choosing the steps, 9 runs (108 to 112 atoms): 52 to 166 s each on 16 vCPUs (AMD EPYC, AMD EPYC 9755, Intel Xeon).", "r²SCAN+rVV10 single point, with a search for lower electronic states, 16 runs (108 to 112 atoms): 73 to 547 s each on 16 vCPUs (AMD EPYC, AMD EPYC 9755, Intel Xeon, Intel Xeon 6975P-C).", "r²SCAN+rVV10 relaxation of a molecule in the DFT code, with the learned potential PET-MAD choosing the steps (4 atoms): 28 s on 8 vCPUs (Intel Xeon).", "r²SCAN+rVV10 single point of a molecule in the DFT code, with a search for lower electronic states (4 atoms): 18 s on 8 vCPUs (AMD EPYC).", "r²SCAN+rVV10 search for saddles and their ends in the DFT code, with the learned potential PET-MAD choosing the steps, 2 runs (112 atoms): 1,971 to 2,570 s each on 16 vCPUs (AMD EPYC, Intel Xeon).", "search for the lowest product with the learned potential PET-MAD and D3(BJ) (112 atoms): 778 s on 16 vCPUs (AMD EPYC).", "rev-vdW-DF2 single point, with a search for lower electronic states, 2 runs (108 to 112 atoms): 50 to 53 s each on 16 vCPUs (AMD EPYC, Intel Xeon).", "RPBE single point, with a search for lower electronic states, 2 runs (108 to 112 atoms): 37 to 58 s each on 16 vCPUs (AMD EPYC, Intel Xeon).", "HSE06-D3(BJ) single point, with a search for lower electronic states (112 atoms): 974 s on 16 vCPUs (Intel Xeon).", "ωB97M-V single point, with a search for lower electronic states (112 atoms): 2,558 s on 16 vCPUs (Intel Xeon).", "rev-vdW-DF2 single point of a molecule in the DFT code, with a search for lower electronic states (4 atoms): 18 s on 8 vCPUs (Intel Xeon).", "RPBE single point of a molecule in the DFT code, with a search for lower electronic states (4 atoms): 13 s on 8 vCPUs (AMD EPYC).", "HSE06-D3(BJ) single point of a molecule in the DFT code, with a search for lower electronic states (4 atoms): 25 s on 8 vCPUs (AMD EPYC).", "ωB97M-V single point of a molecule in the DFT code, with a search for lower electronic states (4 atoms): 54 s on 8 vCPUs (Intel Xeon).", "HSE06-D3(BJ) single point, with a search for lower electronic states (108 atoms): 22 s on one H200.", "ωB97M-V single point, with a search for lower electronic states (108 atoms): 36 s on one H200.", "rev-vdW-DF2 single points on 5 structures in the DFT code, with a search for lower electronic states (112 atoms): 601 s on 16 vCPUs (Intel Xeon).", "RPBE single points on 5 structures in the DFT code, with a search for lower electronic states (112 atoms): 269 s on 16 vCPUs (AMD EPYC 9755).", "HSE06-D3(BJ) single points on 5 structures in the DFT code, with a search for lower electronic states (112 atoms): 2,649 s on 16 vCPUs (Intel Xeon).", "ωB97M-V single points on 5 structures in the DFT code, with a search for lower electronic states (112 atoms): 7,655 s on 16 vCPUs (AMD EPYC).", "r²SCAN+rVV10 force constants by finite differences in the DFT code, 8 runs (108 to 112 atoms): 537 to 1,690 s each on 16 vCPUs (AMD EPYC, AMD EPYC 9755, Intel Xeon).", "r²SCAN+rVV10 force constants by finite differences in the DFT code (4 atoms): 86 s on 8 vCPUs (Intel Xeon).", "r²SCAN+rVV10 search for a saddle and its ends in the DFT code, with the learned potential PET-MAD choosing the steps (112 atoms): 634 s on 16 vCPUs (Intel Xeon 6975P-C).", "rev-vdW-DF2 single points on 2 structures in the DFT code, with a search for lower electronic states (112 atoms): 134 s on 16 vCPUs (Intel Xeon 6975P-C).", "RPBE single points on 2 structures in the DFT code, with a search for lower electronic states (112 atoms): 118 s on 16 vCPUs (Intel Xeon 6975P-C).", "HSE06-D3(BJ) single points on 2 structures in the DFT code, with a search for lower electronic states (112 atoms): 34 s on one H100.", "ωB97M-V single points on 2 structures in the DFT code, with a search for lower electronic states (112 atoms): 89 s on one H100."]}